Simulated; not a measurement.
{"formula": "Ca4S3", "space_group": "R-3m", "property": "one free layer's structure and bands, and the energy to peel it off the crystal", "method": {"name": "r²SCAN+rVV10", "program": "dft", "known_error": "In our tests its exfoliation energies lay within the wide scatter of measurements for three crystals and 35% under the one measurement for a fourth, and of gapless layers only graphene has been compared, whose work function it put 0.3 eV too low."}, "notes": ["The layer's values leave out spin–orbit coupling.", "The layer was relaxed with about 14 Å of vacuum between its images, keeping its symmetry, and wasn't tested for distortions or unstable vibrations. Its cell is converged to about 0.3% by its stress, with any steps made between relaxations in fixed cells.", "The space group and the ground state are the bulk crystal's, as are the sizes of the errors in the later notes, though their warnings about the method hold for the layer too."], "caution": "Some of these results are doubtful; see the notes after them.", "values": {"exfoliation_energy_meV_per_Å2": 99.1, "exfoliation_energy_meV_per_atom": 195, "layer_band_gap_eV": 0.0, "layer_states_at_fermi_level_per_eV_per_atom": 0.49, "layer_work_function_eV": 3.9, "layer_magnetic_order": "none", "layer_thickness_between_outermost_nuclei_Å": 9.93, "layer_strain_when_freed_percent": -0.6, "layer_spacing_in_the_crystal_Å": 13.09, "shortest_contact_between_layers_Å": 3.96}, "structure": {"free_layer": {"layer_group_in_its_standard_setting": "p-3m1", "cell": {"a": 3.963, "b": 3.963, "gamma": 120.0}, "columns": ["element", "x", "y", "height_Å"], "atoms": [["Ca", 0.0, 0.0, -4.967], ["Ca", 0.6667, 0.3333, -1.634], ["Ca", 0.3333, 0.6667, 1.634], ["Ca", 0.0, 0.0, 4.967], ["S", 0.3333, 0.6667, -3.314], ["S", 0.0, 0.0, 0.0], ["S", 0.6667, 0.3333, 3.314]], "relaxed_in": "r²SCAN+rVV10"}, "bulk_crystal": {"cell": {"a": 3.987, "c": 39.278}, "sites": [["Ca", "6c", 0, 0, 0.1256], ["Ca", "6c", 0, 0, 0.375], ["S", "3a", 0, 0, 0], ["S", "6c", 0, 0, 0.2494]], "relaxed_in": "r²SCAN+rVV10", "starting_structure": "a calculated one from the Alexandria database"}}, "ground_state": {"method": "r²SCAN+rVV10", "program": "dft", "energy_above_hull_meV_per_atom": 43, "magnetic_order": "none"}, "notes_on_the_results": {"notes": ["The shortest contact between the crystal's layers is Ca–Ca, which may be partly a chemical bond, unlike those in the van der Waals crystals of our tests."]}, "run_times": {"this_property": ["r²SCAN+rVV10 single point, 5 runs (7 atoms, 980 k-points): 9 to 14 s each on 16 vCPUs (AMD EPYC), summing to 56 s.", "r²SCAN+rVV10 single point, 2 runs (7 atoms, 196 k-points, cell with vacuum): 10 s each on 4 vCPUs (AMD EPYC).", "r²SCAN+rVV10 relaxation in a fixed cell, 3 runs (7 atoms, 196 k-points, cell with vacuum, 4 steps): 7 to 10 s each on 16 vCPUs (AMD EPYC), summing to 25 s.", "r²SCAN+rVV10 single point with band energies (7 atoms, 196 k-points, bands at 121 k-points, cell with vacuum): 9 s on 16 vCPUs (AMD EPYC).", "Together these used 25 vCPU-minutes."]}}